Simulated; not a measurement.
{"formula": "CoAu2Zn5", "space_group": "I4/mmm", "property": "orbital make-up of the electronic states", "method": {"name": "r²SCAN, with Löwdin's projections of the states", "program": "our DFT code", "known_error": "In our tests on 61 crystals, our DFT code and VASP agreed within 0.05 eV on a centre and 1 point on a share nine times in ten, but another choice of orbitals often changes a share by 10 to 60% of itself, and typically moves a centre by 0.1 eV, or by 0.3 for an early metal's d and 0.7 for a metal's p."}, "notes": ["Our DFT code projects the states on free atoms' orbitals, made orthogonal by Löwdin's method, and our own script averages over energy, so counts and shares are approximate.", "A shell's centre is the mean energy of the middle 80% of its filled states, over all its element's atoms, and its marks are the means around their 10% and 90% points. Its count includes its share of the bonds, so a formally empty shell has one too.", "In our tests against measurement (in arXiv:1505.05245 and arXiv:2007.11150), r²SCAN put the d states of Zn and Cd 1.6 to 3.2 eV too high.", "Energies are from the Fermi level, and states are counted down to −12 eV, or −17 for Zn 3d. A shell may have gaps between its marks, so its centre is a mean and needn't be a level. Weight in a distant band can pull a mark far out, and the centre too.", "Densities of states are of both spins, and are converged to about 5%, except beside narrow peaks and in dips. Those at the Fermi level are averaged over about 0.1 eV, so beside a steep edge they take in its tail.", "These states are calculated without spin–orbit coupling, which would split Au 5d.", "The remaining notes are on the crystal's structure and ground state.", "r²SCAN puts the magnetic metals Cr, Fe and Co too low in energy beside many of their compounds, so one that has been made can seem unstable, most of all where that element is among its competing phases.", "r²SCAN can give a metal moments that are too large, or that the real one lacks, and can choose the wrong order."], "caution": "Some of these results are doubtful; see the notes after them.", "values": {"filled_shells": {"Co 3d": {"electrons_per_atom": 8.0, "centre_eV": -2.52, "lower_mark_eV": -4.2, "upper_mark_eV": -1.1}, "Au 5d": {"electrons_per_atom": 9.8, "centre_eV": -5.21, "lower_mark_eV": -7.3, "upper_mark_eV": -3.7}, "Zn 3d": {"electrons_per_atom": 10.0, "centre_eV": -7.92, "lower_mark_eV": -8.5, "upper_mark_eV": -7.1}}, "states_at_the_fermi_level_per_eV_per_atom": 0.23, "mean_states_per_eV_per_atom_in_ranges_from_the_fermi_level": {"−1.5 to 0 eV": 0.36, "−0.3 to 0 eV": 0.26, "0 to 0.3 eV": 0.19, "0 to 1.5 eV": 0.28}, "shares_at_the_fermi_level_percent": {"Co 3d": 24, "Au 5d": 5, "Zn 3d": 2, "the rest": 69}, "states_at_the_fermi_level_per_eV_per_atom_of_its_element": {"Co 3d": 0.45, "Au 5d": 0.05, "Zn 3d": 0.006}}, "structure": {"cell": {"a": 4.282, "c": 12.502}, "sites": [["Co", "2a", 0, 0, 0], ["Au", "4e", 0, 0, 0.2408], ["Zn", "2b", 0, 0, 0.5], ["Zn", "8g", 0, 0.5, 0.1146]], "relaxed_in": "r²SCAN", "starting_structure": "a guess, made by putting other elements into a known structure and scaling its cell"}, "ground_state": {"method": "r²SCAN", "program": "our DFT code", "energy_above_hull_meV_per_atom": 63, "magnetic_order": "antiferromagnetic"}, "notes_on_the_results": {"notes": ["Within 1.5 eV of the Fermi level the density of states, per eV and atom and averaged over about 0.1 eV, is highest (0.62) at −1.40 eV. Within 1.5 eV of the Fermi level it is lowest (0.18) at +0.20 eV.", "The rest of the states lies in shells that aren't named, such as most elements' outer s, or in no orbital, as between the atoms. At the Fermi level it is so large that the named shells are a poor description. Most metals' empty p shells aren't projected on, so their neighbours' counts and shares take in part of that weight.", "The remaining notes are on the crystal's structure and ground state.", "The crystal's relaxation moved far from the starting structure.", "In its magnetic order, a distortion strains the crystal by up to 0.2%, which is averaged out in the structure that is given."]}, "run_times": {"this_property": ["Our DFT code, r²SCAN single point with density of states (16 atoms, 294 k-points, 1,584-point k-mesh for the density of states, spin-polarised): 2.0 min on 16 vCPUs (AMD EPYC)."]}}